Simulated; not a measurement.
{"property": "adsorption energy", "adsorbate": "MeOH", "adsorbate_name": "methanol", "adsorbate_formula": "CH4O", "surface": "bare monoclinic HfO₂(001)", "series": ["Adsorption of water and the alcohols, ROH, on bare monoclinic HfO₂(001), changing the group R", "Adsorption of MeOH on bare HfO₂, changing its form and face", "Adsorption of MeOH on monoclinic HfO₂(001), changing how the surface is ended"], "definition": "The energy of the slab with one adsorbate, less those of the relaxed clean slab and the free adsorbate, so that a negative one means binding. It has no zero-point, thermal or spin–orbit term.", "method": "Plane-wave PAW DFT, with a dipole correction and Gaussian smearing of 0.01 eV, extrapolated to none. r²SCAN+rVV10 relaxed the slabs at a cutoff of 570 eV with the Γ point. rev-vdW-DF2, RPBE-D3, HSE06-D3 and ωB97M-V are self-consistent single points on those structures, at 510 eV (570 for ωB97M-V). D3 is the dftd3 library's, with zero damping for RPBE and Becke–Johnson damping for HSE06. The free adsorbate is in a box, at Γ. The DFT code's cutoffs are the middle of a smooth edge, and its single points have its search for lower electronic states. The slab's runs have no spin, and that with the adsorbate was tested for a magnetic state.", "slab": "The slab was cut from the bulk crystal, with 4 trilayers, of which the lowest is held. Its back is bare and relaxed. Its cell has 64 O and 32 Hf, and one adsorbate on one side, which is 0.95 per nm².", "search": "The learned potential PET-MAD with D3 proposed poses from 80 starts and 48 further moves, and a second search proposed other sites for a product. DFT took a few steps in 12 trials, and went on to relax 6. The search was for the whole molecule, and didn't look for its reactions, whose products may lie much lower. Starts were put in contact, so a barrier may lie between the gas and a structure here.", "known_errors": "Against 25 measured energies of small molecules on bare MgO, TiO₂ and ZnO, r²SCAN+rVV10 passed our check. It missed them by 0.12 eV on average (20% of their mean), always binding too strongly, and changes between like cases by 0.08 eV (23%). The other methods' errors in the energies were 9% in rev-vdW-DF2, 17% in RPBE-D3, 24% in HSE06-D3 and 19% in ωB97M-V. In 76 adsorptions of molecules on silicon and, less often, its oxide and nitride, mostly weak ones, the mean differences from our values corrected to CCSD(T) were 8% (0.05 eV) for r²SCAN+rVV10, 10% for rev-vdW-DF2, 12% for ωB97M-V, 15% for RPBE-D3 and 17% for HSE06-D3. In 70 random cases, two searches that were at least as thorough as this one differed by over 0.05 eV in five (by up to 1.2 eV, or about 50%), and in a sixth only one of them found a minimum with the molecule whole. So a lower structure is missed in a few per cent or more. In 25 cases, 1.3 to 2 times the area moved the energy by 0.02 eV on average (1%), and 0.19 at most. In 27 cases on nine crystalline faces, a slab half as thick again moved it by 0.01 eV on average (1%) and 0.08 at most, but on rutile TiO₂(110) the thickness moved it by up to 0.3 eV (12%).", "notes": ["The energies here count from a higher, metastable form."], "adsorption_energy_eV": {"r²SCAN+rVV10": -1.81, "rev-vdW-DF2": -1.57, "RPBE-D3": -1.28, "HSE06-D3": -1.69, "ωB97M-V": -1.79}, "agreement": "The 5 functionals agree on the sign. They span 0.53 eV, or 29% of r²SCAN+rVV10's value.", "lower_product_from_another_start": {"about": "So in r²SCAN+rVV10 the whole adsorbate is at best metastable. The barrier to this wasn't calculated and may be high, and other products may lie lower.", "binding": "It is split into CH3O (bonded to the surface's Hf) and H (bonded to the surface's O). Within the adsorbate 1 O–H bond opened. Within the slab 1 Hf–O bond opened and 1 Hf–O bond formed.", "energy_from_the_same_zero_eV": {"r²SCAN+rVV10": -2.82, "rev-vdW-DF2": -2.49, "RPBE-D3": -2.26, "HSE06-D3": -2.85, "ωB97M-V": -2.82}}, "log10_of_the_desorption_rate_per_s": {"about": "Only an estimate, which takes the binding energy for the barrier. Its prefactor of 1e15 per second is assumed, and could be off by two or three powers of ten. Each 0.1 eV of error in the energy is about another, and r²SCAN+rVV10 mostly binds too strongly, so the true rate is probably higher, and may lie outside the range. A reaction may come first.", "150 °C": {"r²SCAN+rVV10": -7, "range_over_the_functionals": [-7, 0]}, "300 °C": {"r²SCAN+rVV10": -1, "range_over_the_functionals": [-1, 4]}}, "in_r²SCAN+rVV10": {"geometry": {"about": "A bond here is a distance within 0.4 Å of the sum of two covalent radii, or 0.3 Å with H.", "binding": "Its O is bonded to 2 Hf of the surface. It donates 1 hydrogen bond.", "bonds_to_the_surface": {"adsorbate O (which had bonds to 1 C and 1 H) to surface Hf (which had bonds to 5 O)": {"ang": [2.31], "bond_index_ICOBI": [0.3]}, "adsorbate O (which had bonds to 1 C and 1 H) to surface Hf (which had bonds to 6 O)": {"ang": [2.46], "bond_index_ICOBI": [0.2]}}, "hydrogen_bonds_ang": [{"adsorbate O–H···O": 1.62}], "height_of_its_lowest_O_over_the_outermost_O_ang": 0.8, "its_most_changed_bonds_free_and_adsorbed_ang": {"O–H": [[0.96, 1.017]], "C–O": [[1.42, 1.451]], "C–H": [[1.095, 1.089], [1.095, 1.089], [1.088, 1.084]]}, "angles_free_and_adsorbed_deg": {"at its bonded O": [[108.1], [110.4]]}, "largest_move_in_the_slab_but_for_H_ang": {"O": 0.14}, "shortest_distance_to_its_periodic_images_ang": 8.24}, "parts_of_the_energy_eV": {"straining_the_slab": 0.31, "straining_the_adsorbate": 0.12, "joining_the_two_in_those_shapes": -2.24}, "rVV10's_term_within_the_whole_eV": -0.24, "bader_charges_e": {"net_on_the_adsorbate's_atoms": 0.02, "at_its_closest_bonds_before_and_after": {"surface Hf (which had bonds to 5 O)": [2.65, 2.69], "adsorbate O (which had bonds to 1 C and 1 H)": [-1.11, -1.25], "surface Hf (which had bonds to 6 O)": [2.67, 2.68]}}, "dipole_of_the_free_adsorbate_debye": 1.6, "shift_of_the_vacuum_level_on_adsorption_eV": -0.74, "vibrations": {"about": "Harmonic and unscaled. The slab is fixed. Modes against the surface are rough, and those under 100 cm⁻¹ aren't listed.", "free_per_cm": [3829, 3113, 3035, 2982, 1507, 1494, 1472, 1373, 1172, 1082, 1041, 301], "adsorbed_per_cm": [3183, 3132, 3046, 2796, 1501, 1482, 1453, 1437, 1183, 1157, 990, 833, 348, 267, 214, 137, 124, 113], "change_of_zero_point_energy_on_adsorption_eV": 0.06}, "other_relaxed_structures": [{"binding": "Its O is bonded to 1 Hf of the surface. It donates 1 hydrogen bond.", "closest_bonds": ["adsorbate O (which had bonds to 1 C and 1 H) to surface Hf (which had bonds to 5 O), 2.25 Å"], "energy_from_the_same_zero_eV": -1.39}], "structure": {"about": "In Å, from the slab's nearest atom, with z along the outward normal.", "cell_ang": [[10.179, 0.0, 0.0], [0.0, 10.368, 0.0], [0.0, 0.0, 27.0]], "adsorbate": ["C -0.44 2.78 1.91", "O 0.16 2.40 0.64", "H -1.17 2.02 2.20", "H 0.36 2.86 2.65", "H -0.92 3.74 1.75", "H 0.44 1.42 0.66"], "nearest_atoms_of_the_slab": ["O 0.00 0.00 0.00", "Hf 1.16 3.81 -0.88", "O -0.06 5.17 -0.03", "Hf -1.24 1.37 -1.11", "O 0.38 2.34 -2.09", "O -2.53 2.64 -0.29", "O 2.81 2.61 -0.36", "Hf 1.17 -1.31 -0.95", "O 2.45 -0.04 -1.71", "O 0.07 -0.34 -2.62"]}}, "orbital_levels_from_the_vacuum_eV": {"about": "A thin slab's edges differ from a thick crystal's, and may be those of either face. An empty level within 1.2 eV of the vacuum is left out.", "r²SCAN+rVV10": {"clean_slab_over_the_whole_zone": {"highest_filled": -7.39, "lowest_empty": -3.16}, "free_adsorbate": {"highest_filled": -6.6}, "with_the_adsorbate_on_the_mesh": {"highest_filled": -6.66, "lowest_empty": -2.4, "shares_of_those_on_the_adsorbate": [0.0, 0.0]}}, "HSE06": {"clean_slab_over_the_whole_zone": {"highest_filled": -8.09, "lowest_empty": -2.76}, "free_adsorbate": {"highest_filled": -7.58}, "with_the_adsorbate_on_the_mesh": {"highest_filled": -7.36, "lowest_empty": -2.0, "shares_of_those_on_the_adsorbate": [0.0, 0.0]}}}, "runs_below": "They are those on the slab with its adsorbate, and any that ran out of memory. The references' had like inputs, and are left out with their warnings. The first steps were stopped after six on purpose, which the DFT code can call a failure.", "run_times": ["search for poses with the learned potential PET-MAD-S 1.6.0 and D3 (102 atoms): 1,465 s on 16 vCPUs (AMD EPYC).", "r²SCAN+rVV10 first steps from several poses in the DFT code, 4 runs (102 atoms): 199 to 397 s each on 8 vCPUs (AMD EPYC).", "r²SCAN+rVV10 relaxation, 6 runs (102 atoms): 132 to 458 s each on 8 vCPUs (AMD EPYC).", "relaxations with a learned potential, and not DFT (102 atoms): 30 s on one shared H100.", "r²SCAN+rVV10 forces at displaced structures, for vibrations, in the DFT code (102 atoms): 1,293 s on 8 vCPUs (AMD EPYC).", "r²SCAN+rVV10 single point, 3 runs (102 atoms): 191 to 254 s each on 8 vCPUs (AMD EPYC).", "rev-vdW-DF2 and RPBE single points, 2 runs (102 atoms): 54 to 67 s each on 8 vCPUs (AMD EPYC).", "HSE06 single point, 2 runs (102 atoms): 22 to 23 s each on one H200.", "ωB97M-V single point, 2 runs (102 atoms): 27 to 33 s each on one H200."]}